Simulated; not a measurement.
{"formula": "C15H18N2O5", "space_group": "P-1", "property": "band gap", "method": {"name": "HSE06, without phonons or spin–orbit coupling, but for the values that name the coupling", "program": "dft", "known_error": ""}, "notes": ["Coordinates of k are in the reciprocal axes of the conventional cell."], "values": {"band_gap_eV": 3.35, "gap_type": "indirect", "valence_top_at": "zone-boundary point k = (0, 0.5, 0)", "conduction_bottom_at": "zone-boundary point k = (0.5, 0, −0.5)", "least_direct_gap_eV": 3.41, "least_direct_gap_at": "zone-boundary point k = (0.5, 0, 0)", "band_gap_with_spin_orbit_eV": 3.35}, "structure": {"cell": {"a": 6.66, "b": 10.623, "c": 11.306, "alpha": 115.27, "beta": 101.11, "gamma": 97.89}, "sites": [["C", "2i", 0.1649, 0.2902, 0.0193], ["C", "2i", 0.2049, 0.0716, 0.2501], ["C", "2i", 0.1975, 0.6778, 0.5864], ["C", "2i", 0.2094, -0.0008, 0.3269], ["C", "2i", 0.2267, 0.8118, 0.5907], ["C", "2i", 0.2319, 0.6768, 0.7109], ["C", "2i", 0.2407, 0.3021, 0.2362], ["C", "2i", 0.2538, 0.2214, 0.3144], ["C", "2i", 0.2621, 0.0746, 0.4694], ["C", "2i", 0.2612, 0.9971, 0.5489], ["C", "2i", 0.2879, 0.9419, 0.7134], ["C", "2i", 0.2905, 0.8053, 0.8342], ["C", "2i", 0.3108, 0.2975, 0.4567], ["C", "2i", 0.3146, 0.2252, 0.5334], ["C", "2i", 0.3189, 0.9389, 0.8378], ["H", "2i", 0.039, 0.4099, 0.812], ["H", "2i", 0.0203, 0.328, 0.0194], ["H", "2i", 0.1568, 0.2107, 0.917], ["H", "2i", 0.168, 0.5531, 0.2448], ["H", "2i", 0.1545, 0.5796, 0.4908], ["H", "2i", 0.1613, 0.0122, 0.1399], ["H", "2i", 0.1712, 0.7782, 0.3876], ["H", "2i", 0.1699, 0.8829, 0.2749], ["H", "2i", 0.216, 0.5758, 0.7145], ["H", "2i", 0.3007, 0.3807, 0.058], ["H", "2i", 0.3147, 0.7989, 0.9291], ["H", "2i", 0.3104, 0.6742, 0.1596], ["H", "2i", 0.3525, 0.4138, 0.5065], ["H", "2i", 0.3566, 0.2854, 0.6434], ["H", "2i", 0.3474, 0.5631, 0.9535], ["H", "2i", 0.3629, 0.0369, 0.9337], ["H", "2i", 0.3949, 0.4163, 0.867], ["H", "2i", 0.4743, 0.2131, 0.8054], ["O", "2i", 0.1167, 0.6275, 0.2273], ["O", "2i", 0.1857, 0.218, 0.1015], ["O", "2i", 0.2744, 0.4332, 0.2886], ["O", "2i", 0.297, 0.477, 0.8647], ["O", "2i", 0.4285, 0.6919, 0.1239], ["N", "2i", 0.2101, 0.851, 0.4894], ["N", "2i", 0.3083, 0.0556, 0.6843]], "relaxed_in": "r²SCAN+rVV10", "starting_structure": "a measured one from the Crystallography Open Database"}, "ground_state": {"method": "r²SCAN+rVV10", "program": "dft", "energy_above_hull_meV_per_atom": 139, "band_gap_eV": 2.73, "magnetic_order": "none"}, "notes_on_the_results": {"notes": ["Spin–orbit coupling doesn't change the gap in r²SCAN on this structure, and so is taken not to change HSE06's.", "The remaining notes are on the crystal's structure and ground state.", "Its volume ends 6% smaller than in the measured structure from which it began. The calculation leaves out thermal and zero-point expansion."]}, "run_times": {"this_property": ["HSE06 single point with band energies (80 atoms, 16 k-points, bands at 5 k-points): 50 s on 32 vCPUs (Intel Xeon).", "r²SCAN single point, 2 runs (80 atoms): 10 s (16 k-points) and 25 s (80 k-points) on 16 vCPUs (AMD EPYC).", "r²SCAN single point with band energies, 2 runs (80 atoms, 16 k-points): 13 s (bands at 53 k-points) and 23 s (bands at 47 k-points) on 16 vCPUs (AMD EPYC).", "r²SCAN+SOC single point with band energies (80 atoms, 16 k-points, with a search for the band edges over many further k-points): 37 s on 16 vCPUs (AMD EPYC).", "Together these used 55 vCPU-minutes.", "Of these, the runs added for a study of the band edges with spin–orbit coupling (methods run: r²SCAN, r²SCAN+SOC) used 29 vCPU-minutes.", "A calculation may also rest on runs that weren't added for it."]}}